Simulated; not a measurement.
{"subject": "A step of wet etching: the Ga–O bond of [Ga(OH)₃–OSi(OH)₃]⁻, attacked in water by H₂O₂, keeping its O–O bond, with 3 further water molecules", "context": "The cluster is a free molecule that stands for one site of a silicate of Ga, with no lattice to hold it. A metal starts with at most four neighbours here, fewer than it has in many solids, and so may react far more easily than its film. Its levels include its uptake of water, which is taken to be fast, so they aren't like for like with a nonmetal's. It can take up only the case's own few waters, which it shares with any second metal, so it may still have too few. The etchant is met in peroxide baths. Clusters and etchants are crossed systematically, so this needn't be a workable etch, and one step's rate isn't a film's etch rate.", "cluster_smiles": "O[Si](O)(O)[O:2][Ga-:1]([OH])([OH])[OH]", "etchant_smiles": "[OH:3]O", "numbered_atoms": "1 is the centre, 2 leaves it, and 3 or an atom like it attacks. Protons on N, O, S and halogens are free to move, so the names are of the starting forms.", "total_charge": -1, "method": {"search": "A learned potential (OrbMol-v2), with a correction for the solvent that we fitted to DFT, searched at random for the complexes, intermediates and saddles, with protons passing directly or by way of the other molecules. It kept only paths on which the named etchant breaks the named bond, though a water may bind the centre too, and which leave the cluster's other bonds whole. So an attack by another of the molecules, on another bond or on a capping group may be faster. It also left out structures with a further bridge to a metal, which can be much lower. Most of that search ran on a quicker network that we taught to copy the potential, which then refined the lowest. A second search tried more of the waters on each metal, and other ways of sharing them and their protons, at the minima and saddles of the likelier paths, and a third did so again at those that then seemed to decide the barrier. DFT converged those that seemed clearly lower, and ωB97M-V chose among them. B3LYP-D4 binds each of a metal's ligands about 10 kJ/mol more weakly than ωB97M-V. That, and its liking for H₃O⁺, were then allowed for in choosing those forms, the paths and the side wells. All structures are closed shells, so no path by way of radicals, or of the solid's own electrons and holes, was searched.", "structures_and_vibrations": "B3LYP-D4 in PySCF, in a C-PCM continuum of water with SMD's radii (but at least 2 Å for metals), then converged the lowest candidates, followed each saddle downhill to both its ends by relaxations in short steps, and gave the vibrations, by differences of its forces. Its basis is def2-SVP on H to F, and def2-TZVP on heavier atoms without the main groups' f functions, with diffuse functions on N, chalcogens and halogens. Every structure, vibration and energy here is from DFT or beyond. ", "energies": "Final energies are single points by PySCF, in the def2-TZVPD basis with density fitting, in SMD's continuum of water at 25 °C, with SMD18's radii for Br and I and at least 2 Å for each metal. Elements past Kr have def2's scalar-relativistic core potentials, and there is no other relativity, no spin–orbit coupling and no counterpoise correction. The second continuum is C-PCM, with 1.2 times the van der Waals radii (1.32 Å for H, and at least 2.4 Å for metals) and no surface tensions. The values in a vacuum are on the same structures. There most ions with two or more negative charges don't bind their last electrons, which only the basis holds in. CCSD(T) is a composite estimate of its basis limit in a vacuum, with ωB97M-V's solvation energy added: Hartree–Fock in quadruple zeta, MP2's correlation extrapolated from triple and quadruple zeta (both by PySCF), and Psi4's DLPNO-CCSD(T) less its local MP2 in triple zeta, with its normal cut-offs, but for a tight one on pairs and looser ones on triples. The bases are jun-cc-pV(n+d)Z for H, B to F and Al to Cl, cc-pwCVnZ for the d block, and aug-cc-pwCVnZ less its highest diffuse shell for the heavier p block, with core potentials from Cu on. The d block's outer cores and the heavier p block's d shells are correlated, and other cores are frozen. On 14 small reactions of ours, the local approximation was 0.014 eV (0.6% of their mean size) from canonical CCSD(T) on average, and at most 0.04 eV (3%), and bound every complex a little too weakly.", "charges_and_bond_orders": "Charges, Wiberg's bond orders (both in intrinsic atomic orbitals) and frontier levels are ωB97M-V's in SMD. Atoms are numbered by their lines in that point's own structure, and angles are in degrees.", "free_energies": "A free energy adds to each method's energy the zero-point and thermal terms of a rigid rotor and harmonic oscillator, with Grimme's free-rotor entropy for soft modes, at 1 mol/L. Each state is the lowest arrangement that was found for it, with no symmetry number or entropy of conformers, so values are for one bond. Changes of conformer and of hydrogen bonds, the moves of protons away from an intermediate's centre or within the reactants' and products' complexes, and a metal's uptake of water are all taken to be fast.", "barriers_and_rates": "The barrier is the largest rise in free energy along the path, from the separate reactants, their complex, or any intermediate that is reached before that rise's top. B3LYP-D4, with estimated thermal terms, judges which minima off the path are so reached. But where such a minimum seemed deep enough to raise the barrier, and its way in lay within about 30 kJ/mol of that top, ωB97M-V at 25 °C settles it for all methods. Every method's barrier is along the path that is lowest by ωB97M-V, which needn't be its own lowest. Rates are Eyring's, with no tunnelling or recrossing. The continuum is that of pure water at 25 °C at every temperature, which is a rough stand-in for a hot or concentrated bath, and its own entropy is counted in the energy. Bringing molecules together costs a gas's entropy here, so a barrier from the separate reactants probably grows too fast with temperature, by roughly 15 kJ/mol in 100 K, and these rates give no reliable activation energy."}, "known_errors": "These calculations missed their check against measurements, in every method. On 31 measured rates of molecules in water, ωB97M-V's barriers are 13 kJ/mol (17%) off on average, which is over a hundredfold in rate. It orders 49 of 53 clearly different pairs of molecules' rates rightly, but its differences are about as far off as the measured ones are large. Against 19 etch rates of Si, Ge and their compounds, each taken as one site's barrier, it's 27 kJ/mol (30%) off, and orders only 16 of 21 clear pairs rightly, so it doesn't predict selectivities. Its 22 activation energies are 30 kJ/mol (51%) too low on average. No molecule tested an oxidation, fluoride's attack on Si, or any bond of Si or Ge but Si–O, and nothing tested HfO₂, ZrO₂, a low-k film or any III–V compound but AlN. For metals, ωB97M-V's barriers are 15 kJ/mol (29%) too low on average for eight exchanges on dissolved Al and Ga. Against nine etch rates of metals' oxides they are 44 (54%) too low, and order only 8 of 14 clear pairs rightly. In our own tests, three new searches in place of the one, with an earlier and less thorough way of following them up, moved 102 barriers by 4 kJ/mol (6%) on average, 13 of them by over 10, and by at most 26. Converging and vibrating the structures again in a triple-zeta basis on every atom moved 21 smaller cases' barriers by 1.2 kJ/mol (1.4%) on average, and by at most 4. The forces leave out the grid's response. Adding it, on a finer grid, moved 34 structures' free energies by 0.3 kJ/mol on average (0.4% of a typical barrier), and by at most 3.", "separate_reactants": {"about": "The zero of every level is the cluster alone at 1 mol/L, and the etchant together with its waters at 1 mol/L, each in the continuum. Its metal has taken up no more water there, so the other levels include any that it then binds.", "cluster": {"centre": "Ga6", "centre's_charge": 1.35, "centre's_neighbours": [{"atoms": "Ga6–O5", "group": "O(Si), which leaves", "length_ang": 1.871, "bond_order": 0.57, "charge": -1.04, "hydrogen_bonds_accepted": 0}, {"atoms": "Ga6–O7", "group": "OH", "length_ang": 1.88, "bond_order": 0.59, "charge": -0.92, "hydrogen_bonds_accepted": 1, "angle_from_the_leaving_atom": 103}, {"atoms": "Ga6–O8", "group": "OH", "length_ang": 1.855, "bond_order": 0.67, "charge": -0.95, "hydrogen_bonds_accepted": 0, "angle_from_the_leaving_atom": 113}, {"atoms": "Ga6–O9", "group": "OH", "length_ang": 1.853, "bond_order": 0.67, "charge": -0.95, "hydrogen_bonds_accepted": 0, "angle_from_the_leaving_atom": 104}], "highest_filled_eV": -10.573, "lowest_empty_eV": 0.499}, "etchant_with_its_waters": {"molecules": "H₂O₂ + 3 H₂O", "highest_filled_eV": -10.452}}, "mechanism": "binding first: the metal takes a new group, beside its waters or in place of one, and the bond breaks afterwards", "lowest_path_found": [{"point": "the reactants' complex", "molecules": "GaSiH₆O₇⁻ + H₂O₂ + 3 H₂O", "free_energy_at_25_C_kJ_per_mol": {"ωB97M-V": -0.1, "PBE0-D3(BJ)": -6.3, "r²SCAN-D4": -12.4, "LC-ωPBE-D3(BJ)": 2.3, "ωB97M-V in C-PCM": -10.3}, "energy_without_thermal_terms_by_ωB97M-V_kJ_per_mol": -75.9, "centre": "Ga6", "centre's_charge": 1.34, "centre's_neighbours": [{"atoms": "Ga6–O5", "group": "O(Si), which leaves", "length_ang": 1.859, "bond_order": 0.59, "charge": -1.03, "hydrogen_bonds_accepted": 0}, {"atoms": "Ga6–O7", "group": "OH", "length_ang": 1.86, "bond_order": 0.62, "charge": -0.89, "hydrogen_bonds_accepted": 1, "angle_from_the_leaving_atom": 113}, {"atoms": "Ga6–O8", "group": "OH", "length_ang": 1.859, "bond_order": 0.64, "charge": -0.89, "hydrogen_bonds_accepted": 1, "angle_from_the_leaving_atom": 103}, {"atoms": "Ga6–O9", "group": "OH", "length_ang": 1.869, "bond_order": 0.62, "charge": -0.9, "hydrogen_bonds_accepted": 1, "angle_from_the_leaving_atom": 109}]}, {"point": "saddle 1", "what": "Between the two ends of its descents, Ga6–O11 forms and H22 moves from O11 to O1.", "unstable_mode_per_cm": "400i", "that_mode_mostly_changes": ["O1–H22", "O11–H22"], "free_energy_at_25_C_kJ_per_mol": {"ωB97M-V": 43.9, "PBE0-D3(BJ)": 39.4, "r²SCAN-D4": 22.9, "LC-ωPBE-D3(BJ)": 48.4, "ωB97M-V in C-PCM": 36.5}, "energy_without_thermal_terms_by_ωB97M-V_kJ_per_mol": -23.5, "centre": "Ga6", "centre's_charge": 1.31, "centre's_neighbours": [{"atoms": "Ga6–O5", "group": "O(Si), which leaves", "length_ang": 1.853, "bond_order": 0.62, "charge": -1.04, "hydrogen_bonds_accepted": 0}, {"atoms": "Ga6–O7", "group": "OH₂", "length_ang": 2.079, "bond_order": 0.34, "charge": -0.7, "hydrogen_bonds_accepted": 0, "angle_from_the_leaving_atom": 88}, {"atoms": "Ga6–O8", "group": "OH", "length_ang": 1.862, "bond_order": 0.64, "charge": -0.9, "hydrogen_bonds_accepted": 1, "angle_from_the_leaving_atom": 123}, {"atoms": "Ga6–O9", "group": "OH", "length_ang": 1.858, "bond_order": 0.64, "charge": -0.91, "hydrogen_bonds_accepted": 1, "angle_from_the_leaving_atom": 111}, {"atoms": "Ga6–O11", "group": "OH(O)", "length_ang": 2.226, "bond_order": 0.28, "charge": -0.45, "hydrogen_bonds_accepted": 0, "angle_from_the_leaving_atom": 89}], "other_changing_bonds": [{"atoms": "O1–H22", "length_ang": 1.288, "bond_order": 0.35}, {"atoms": "O11–H22", "length_ang": 1.151, "bond_order": 0.48}]}, {"point": "intermediate 1", "what": "an intermediate with the bond whole, and a new group other than water on the metal", "molecules": "GaSiH₆O₈⁻ + 4 H₂O", "free_energy_at_25_C_kJ_per_mol": {"ωB97M-V": 6.8, "PBE0-D3(BJ)": 0.8, "r²SCAN-D4": -6.7, "LC-ωPBE-D3(BJ)": 11.3, "ωB97M-V in C-PCM": -5.0}, "energy_without_thermal_terms_by_ωB97M-V_kJ_per_mol": -67.2, "centre": "Ga6", "centre's_charge": 1.34, "centre's_neighbours": [{"atoms": "Ga6–O5", "group": "O(Si), which leaves", "length_ang": 1.847, "bond_order": 0.61, "charge": -1.03, "hydrogen_bonds_accepted": 0}, {"atoms": "Ga6–O7", "group": "OH", "length_ang": 1.85, "bond_order": 0.66, "charge": -0.9, "hydrogen_bonds_accepted": 1, "angle_from_the_leaving_atom": 107}, {"atoms": "Ga6–O9", "group": "OH", "length_ang": 1.857, "bond_order": 0.65, "charge": -0.89, "hydrogen_bonds_accepted": 1, "angle_from_the_leaving_atom": 111}, {"atoms": "Ga6–O11", "group": "O(O)", "length_ang": 1.912, "bond_order": 0.54, "charge": -0.54, "hydrogen_bonds_accepted": 1, "angle_from_the_leaving_atom": 109}]}, {"point": "saddle 2", "what": "Between the two ends of its descents, H21 moves from O14 to O5 and H27 moves from O9 to O14.", "unstable_mode_per_cm": "922i", "that_mode_mostly_changes": ["O5–H21", "O9–H27", "O14–H21", "O14–H27"], "free_energy_at_25_C_kJ_per_mol": {"ωB97M-V": 66.8, "PBE0-D3(BJ)": 57.6, "r²SCAN-D4": 37.0, "LC-ωPBE-D3(BJ)": 67.9, "ωB97M-V in C-PCM": 58.8}, "energy_without_thermal_terms_by_ωB97M-V_kJ_per_mol": 8.2, "centre": "Ga6", "centre's_charge": 1.3, "centre's_neighbours": [{"atoms": "Ga6–O5", "group": "O(Si), which leaves", "length_ang": 2.061, "bond_order": 0.38, "charge": -0.95, "hydrogen_bonds_accepted": 1}, {"atoms": "Ga6–O7", "group": "OH", "length_ang": 1.88, "bond_order": 0.61, "charge": -0.89, "hydrogen_bonds_accepted": 1, "angle_from_the_leaving_atom": 89}, {"atoms": "Ga6–O8", "group": "OH", "length_ang": 1.944, "bond_order": 0.54, "charge": -0.92, "hydrogen_bonds_accepted": 1, "angle_from_the_leaving_atom": 172}, {"atoms": "Ga6–O9", "group": "OH", "length_ang": 1.93, "bond_order": 0.52, "charge": -0.82, "hydrogen_bonds_accepted": 1, "angle_from_the_leaving_atom": 86}, {"atoms": "Ga6–O10", "group": "O(O)", "length_ang": 1.956, "bond_order": 0.48, "charge": -0.5, "hydrogen_bonds_accepted": 2, "angle_from_the_leaving_atom": 83}], "other_changing_bonds": [{"atoms": "O5–H21", "length_ang": 1.286, "bond_order": 0.34}, {"atoms": "O9–H27", "length_ang": 1.308, "bond_order": 0.33}, {"atoms": "O14–H21", "length_ang": 1.144, "bond_order": 0.49}, {"atoms": "O14–H27", "length_ang": 1.131, "bond_order": 0.5}]}, {"point": "intermediate 2", "what": "an intermediate with the bond whole, and a new group other than water on the metal", "molecules": "GaSiH₈O₉⁻ + 3 H₂O", "free_energy_at_25_C_kJ_per_mol": {"ωB97M-V": 39.2, "PBE0-D3(BJ)": 36.1, "r²SCAN-D4": 21.6, "LC-ωPBE-D3(BJ)": 44.2, "ωB97M-V in C-PCM": 29.3}, "energy_without_thermal_terms_by_ωB97M-V_kJ_per_mol": -25.4, "centre": "Ga6", "centre's_charge": 1.29, "centre's_neighbours": [{"atoms": "Ga6–O5", "group": "OH(Si), which leaves", "length_ang": 2.273, "bond_order": 0.25, "charge": -0.86, "hydrogen_bonds_accepted": 0}, {"atoms": "Ga6–O7", "group": "OH", "length_ang": 1.854, "bond_order": 0.68, "charge": -0.94, "hydrogen_bonds_accepted": 0, "angle_from_the_leaving_atom": 86}, {"atoms": "Ga6–O8", "group": "OH", "length_ang": 1.876, "bond_order": 0.6, "charge": -0.88, "hydrogen_bonds_accepted": 1, "angle_from_the_leaving_atom": 84}, {"atoms": "Ga6–O9", "group": "OH", "length_ang": 1.925, "bond_order": 0.55, "charge": -0.93, "hydrogen_bonds_accepted": 1, "angle_from_the_leaving_atom": 171}, {"atoms": "Ga6–O10", "group": "O(O)", "length_ang": 1.953, "bond_order": 0.48, "charge": -0.5, "hydrogen_bonds_accepted": 2, "angle_from_the_leaving_atom": 80}]}, {"point": "saddle 3", "what": "Between the two ends of its descents, Ga6–O5 breaks.", "unstable_mode_per_cm": "32i", "that_mode_mostly_changes": ["O5–Ga6"], "free_energy_at_25_C_kJ_per_mol": {"ωB97M-V": 44.5, "PBE0-D3(BJ)": 40.6, "r²SCAN-D4": 29.1, "LC-ωPBE-D3(BJ)": 50.1, "ωB97M-V in C-PCM": 32.2}, "energy_without_thermal_terms_by_ωB97M-V_kJ_per_mol": -25.7, "centre": "Ga6", "centre's_charge": 1.32, "centre's_neighbours": [{"atoms": "Ga6–O5", "group": "OH(Si), which leaves", "length_ang": 2.685, "bond_order": 0.13, "charge": -0.89, "hydrogen_bonds_accepted": 0}, {"atoms": "Ga6–O7", "group": "OH", "length_ang": 1.854, "bond_order": 0.65, "charge": -0.88, "hydrogen_bonds_accepted": 1, "angle_from_the_leaving_atom": 77}, {"atoms": "Ga6–O8", "group": "OH", "length_ang": 1.859, "bond_order": 0.64, "charge": -0.87, "hydrogen_bonds_accepted": 1, "angle_from_the_leaving_atom": 81}, {"atoms": "Ga6–O9", "group": "OH", "length_ang": 1.893, "bond_order": 0.59, "charge": -0.92, "hydrogen_bonds_accepted": 1, "angle_from_the_leaving_atom": 168}, {"atoms": "Ga6–O10", "group": "O(O)", "length_ang": 1.933, "bond_order": 0.51, "charge": -0.5, "hydrogen_bonds_accepted": 2, "angle_from_the_leaving_atom": 74}]}, {"point": "the products' complex", "molecules": "GaH₄O₅⁻ + SiH₄O₄ + 3 H₂O", "free_energy_at_25_C_kJ_per_mol": {"ωB97M-V": 18.8, "PBE0-D3(BJ)": 11.0, "r²SCAN-D4": 4.2, "LC-ωPBE-D3(BJ)": 20.2, "ωB97M-V in C-PCM": 10.9}, "energy_without_thermal_terms_by_ωB97M-V_kJ_per_mol": -44.8, "centre": "Ga6", "centre's_charge": 1.34, "centre's_neighbours": [{"atoms": "Ga6–O5", "group": "OH(Si), which leaves", "length_ang": 4.277, "bond_order": 0, "charge": -0.92, "hydrogen_bonds_accepted": 1}, {"atoms": "Ga6–O7", "group": "OH", "length_ang": 1.857, "bond_order": 0.66, "charge": -0.9, "hydrogen_bonds_accepted": 1}, {"atoms": "Ga6–O8", "group": "OH", "length_ang": 1.858, "bond_order": 0.64, "charge": -0.88, "hydrogen_bonds_accepted": 1}, {"atoms": "Ga6–O9", "group": "OH", "length_ang": 1.858, "bond_order": 0.63, "charge": -0.88, "hydrogen_bonds_accepted": 1}, {"atoms": "Ga6–O10", "group": "O(O)", "length_ang": 1.903, "bond_order": 0.55, "charge": -0.53, "hydrogen_bonds_accepted": 1}]}], "barrier": {"at_25_C_kJ_per_mol": {"ωB97M-V": 66.9, "PBE0-D3(BJ)": 63.9, "r²SCAN-D4": 49.4, "LC-ωPBE-D3(BJ)": 67.9, "ωB97M-V in C-PCM": 69.1}, "range_over_the_methods_kJ_per_mol": 19.7, "that_range_as_percent_of_ωB97M-V's_barrier": 29, "by_ωB97M-V_it_runs": "from the reactants' complex to saddle 2", "its_parts_by_ωB97M-V_kJ_per_mol": {"energy_in_a_vacuum": 115.6, "the_continuum": -31.5, "zero_point_energy": -19.3, "thermal_enthalpy": -1.9, "minus_T_times_entropy": 4.1}, "the_same_rise_by_the_structures'_B3LYP-D4_kJ_per_mol": 62.7}, "rates": [{"celsius": 25, "barrier_by_ωB97M-V_kJ_per_mol": 66.9, "log10_of_the_rate_per_second_with_1_mol_per_L_of_etchant": {"ωB97M-V": 1.1, "PBE0-D3(BJ)": 1.6, "r²SCAN-D4": 4.1, "LC-ωPBE-D3(BJ)": 0.9, "ωB97M-V in C-PCM": 0.7}}, {"celsius": 80, "barrier_by_ωB97M-V_kJ_per_mol": 79.9, "log10_of_the_rate_per_second_with_1_mol_per_L_of_etchant": {"ωB97M-V": 1.0, "PBE0-D3(BJ)": 2.4, "r²SCAN-D4": 5.4, "LC-ωPBE-D3(BJ)": 0.9, "ωB97M-V in C-PCM": 2.2}}], "another_path": {"mechanism": "binding first: the metal takes a new group, beside its waters or in place of one, and the bond breaks afterwards", "points": ["the reactants' complex", {"point": "saddle 4", "what": "Between the two ends of its descents, Ga6–O10 forms, H21 moves from O10 to O14 and H27 moves from O14 to O5.", "unstable_mode_per_cm": "108i", "that_mode_mostly_changes": ["O10–H21", "O5–H27"], "free_energy_at_25_C_kJ_per_mol": {"ωB97M-V": 74.5, "PBE0-D3(BJ)": 65.1, "r²SCAN-D4": 46.4, "LC-ωPBE-D3(BJ)": 77.2, "ωB97M-V in C-PCM": 64.9}, "energy_without_thermal_terms_by_ωB97M-V_kJ_per_mol": 5.6, "centre": "Ga6", "centre's_charge": 1.28, "centre's_neighbours": [{"atoms": "Ga6–O5", "group": "O(Si), which leaves", "length_ang": 2.01, "bond_order": 0.43, "charge": -1.0, "hydrogen_bonds_accepted": 1}, {"atoms": "Ga6–O7", "group": "OH", "length_ang": 1.911, "bond_order": 0.55, "charge": -0.84, "hydrogen_bonds_accepted": 2, "angle_from_the_leaving_atom": 89}, {"atoms": "Ga6–O8", "group": "OH", "length_ang": 1.884, "bond_order": 0.61, "charge": -0.9, "hydrogen_bonds_accepted": 1, "angle_from_the_leaving_atom": 91}, {"atoms": "Ga6–O9", "group": "OH", "length_ang": 1.961, "bond_order": 0.52, "charge": -0.92, "hydrogen_bonds_accepted": 1, "angle_from_the_leaving_atom": 169}, {"atoms": "Ga6–O10", "group": "O(O)", "length_ang": 2.004, "bond_order": 0.45, "charge": -0.51, "hydrogen_bonds_accepted": 1, "angle_from_the_leaving_atom": 82}], "other_changing_bonds": [{"atoms": "O5–H27", "length_ang": 1.524, "bond_order": 0.18}, {"atoms": "O10–H21", "length_ang": 1.39, "bond_order": 0.27}, {"atoms": "O14–H21", "length_ang": 1.089, "bond_order": 0.56}, {"atoms": "O14–H27", "length_ang": 1.038, "bond_order": 0.64}]}, "intermediate 2", "saddle 3", "the products' complex"], "barrier_at_25_C_kJ_per_mol": {"ωB97M-V": 74.6, "PBE0-D3(BJ)": 71.3, "r²SCAN-D4": 58.7, "LC-ωPBE-D3(BJ)": 77.2, "ωB97M-V in C-PCM": 75.2}}, "net_reaction": {"about": "That bond's reaction with the neutral reagent, between separate molecules in the continuum with no explicit water, each at 1 mol/L but for water, which is pure. Against eight measured equilibria, ωB97M-V's net reactions are 28 kJ/mol (109%) too favourable for the four in which HF replaces a borate's OH, and 6 (47%) off on average for the rest.", "smiles": "OO + O[Si](O)(O)[O][Ga-]([OH])([OH])[OH] >> O[O][Ga-]([OH])([OH])[OH] + O[Si](O)(O)O", "free_energy_at_25_C_kJ_per_mol": {"ωB97M-V": 21.3, "PBE0-D3(BJ)": 24.1, "r²SCAN-D4": 21.1, "LC-ωPBE-D3(BJ)": 23.6, "CCSD(T)": 20.1, "ωB97M-V in C-PCM": 25.8}, "energy_without_thermal_terms_by_ωB97M-V_kJ_per_mol": 36.8}, "other_saddles_or_held_points": {"about": "These are the structures' own B3LYP-D4 energies, with no thermal terms, above the reactants' complex. None is on the paths above.", "list": [{"between": ["intermediate 1", "an intermediate with the bond whole, and a new group other than water on the metal"], "is_a_saddle": true, "energy_kJ_per_mol": 57.3, "changing_bonds_ang": ["O–H 1.27", "Ga–O 2.20", "O–H 1.17"]}, {"between": ["the reactants' complex", "the products' complex"], "is_a_saddle": true, "energy_kJ_per_mol": 77.0, "changing_bonds_ang": ["O–Ga 2.06", "O–H 1.43", "Ga–O 2.00", "O–H 1.28", "O–H 1.15", "O–H 1.07"]}]}, "starts_in_the_search": 9145, "series": ["[M(OH)₃–OSi(OH)₃]⁻, in which what changes is the element M", "[Ga(OH)₃–OSi(OH)₃]⁻ with each etchant"], "structures_ang": {"the separate cluster": ["O -0.783 2.256 2.008", "Si 0.260 1.248 1.227", "O 1.456 1.156 2.360", "O 0.829 1.956 -0.146", "O -0.393 -0.178 0.868", "Ga -0.419 -1.133 -0.741", "O 0.209 0.119 -1.994", "O 0.760 -2.565 -0.740", "O -2.202 -1.585 -0.971", "H -1.606 2.482 1.551", "H 2.235 0.626 2.135", "H 0.693 1.386 -0.953", "H 0.920 -0.241 -2.544", "H 0.363 -3.350 -0.335", "H -2.322 -2.179 -1.726"], "the reactants' complex": ["O -1.362 -1.867 -1.822", "Si -0.005 -0.951 -1.698", "O 1.051 -1.760 -0.722", "O 0.695 -0.911 -3.189", "O -0.306 0.524 -1.138", "Ga -0.636 1.246 0.544", "O 0.209 0.326 1.922", "O 0.088 2.951 0.399", "O -2.470 1.141 0.890", "O 2.952 -0.051 0.244", "O 2.789 0.145 1.665", "O -2.879 -1.476 0.430", "O 2.572 2.473 -0.530", "O -0.512 -2.418 1.618", "H -1.998 -1.783 -1.070", "H 1.772 -1.194 -0.345", "H 0.229 -0.439 -3.895", "H -0.086 -0.609 1.953", "H 0.076 3.435 1.238", "H -2.984 1.681 0.270", "H 2.832 0.877 -0.121", "H 1.780 0.212 1.770", "H -3.797 -1.758 0.555", "H -2.850 -0.495 0.619", "H 2.520 2.575 -1.492", "H 1.663 2.710 -0.194", "H -1.409 -2.214 1.274", "H 0.066 -2.372 0.829"], "saddle 1": ["O 1.256 -0.490 -1.820", "Si -0.206 0.190 -1.840", "O -0.503 0.836 -3.333", "O -1.434 -0.904 -1.572", "O -0.298 1.338 -0.691", "Ga 0.361 1.202 1.035", "O -1.512 1.781 1.727", "O 0.274 -0.358 2.047", "O 1.313 2.728 1.501", "O 3.092 1.552 -0.143", "O 2.266 0.408 0.200", "O -3.229 0.436 0.196", "O -0.721 -2.439 0.546", "O 1.465 -3.046 -1.061", "H 2.669 2.240 0.435", "H -1.374 1.232 -3.483", "H -1.246 -1.538 -0.827", "H -2.208 1.276 1.206", "H 1.168 -0.706 2.182", "H 1.588 2.718 2.430", "H 2.330 -3.126 -0.632", "H 1.881 -0.011 -0.800", "H -2.668 -0.033 -0.463", "H -3.716 -0.266 0.656", "H -0.393 -1.707 1.129", "H 0.090 -2.784 0.106", "H 1.425 -2.103 -1.393", "H -1.669 1.576 2.663"], "intermediate 1": ["O 2.495 0.536 2.673", "Si 1.173 0.469 1.696", "O 1.467 1.394 0.353", "O 0.009 1.148 2.621", "O 0.821 -1.032 1.228", "Ga -0.352 -1.752 -0.003", "O -1.983 -1.964 0.846", "O -2.109 1.701 -0.758", "O 0.370 -3.265 -0.801", "O 0.649 0.084 -1.862", "O -0.609 -0.509 -1.432", "O -0.158 3.580 -0.036", "O -2.474 0.584 1.743", "O 1.881 -2.140 -2.710", "H 3.353 0.332 2.273", "H -1.453 2.410 -0.567", "H 1.143 -0.683 -2.273", "H -2.655 -2.371 0.279", "H -1.566 0.923 -1.036", "H 0.802 -3.850 -0.160", "H 1.274 0.940 -0.507", "H 0.206 4.092 -0.773", "H 0.506 2.869 0.133", "H -0.932 0.962 2.345", "H -2.396 -0.366 1.480", "H -2.442 1.059 0.876", "H 1.381 -2.693 -2.048", "H 1.597 -2.459 -3.579"], "saddle 2": ["O -3.047 -0.367 0.297", "Si -1.965 0.579 1.079", "O -2.799 1.994 1.218", "O -1.587 -0.049 2.545", "O -0.577 0.788 0.257", "Ga 1.288 -0.058 0.486", "O 1.016 -0.053 2.346", "O 2.967 -1.038 0.511", "O 1.978 1.547 -0.335", "O 0.529 -1.433 -0.681", "O 1.499 -2.463 -1.038", "O -0.095 -0.213 -3.050", "O -1.781 -2.683 -0.280", "O 0.013 2.366 -1.449", "H -2.695 -1.267 0.067", "H -2.368 2.717 1.697", "H -0.593 -0.128 2.657", "H 1.667 -0.613 2.792", "H 3.687 -0.556 0.080", "H 2.795 1.402 -0.836", "H -0.452 1.676 -0.664", "H 2.294 -2.124 -0.525", "H 0.125 -0.660 -2.194", "H -0.154 0.725 -2.810", "H -0.883 -2.261 -0.400", "H -1.697 -3.240 0.508", "H 1.039 2.121 -1.041", "H -0.205 3.288 -1.236"], "intermediate 2": ["O 0.014 0.819 2.920", "Si -1.023 1.316 1.768", "O -1.186 2.914 2.099", "O -2.447 0.533 1.783", "O -0.410 1.068 0.250", "Ga -0.846 -0.517 -1.319", "O -0.394 0.767 -2.577", "O -2.557 -0.535 -0.551", "O -1.016 -2.037 -2.489", "O 0.560 -1.412 -0.300", "O 0.808 -2.755 -0.816", "O 0.776 -1.680 2.344", "O 2.950 -0.244 -0.644", "O 1.895 2.202 -0.254", "H 0.330 -0.120 2.811", "H -1.832 3.421 1.585", "H -2.625 0.040 0.915", "H -0.266 1.637 -2.174", "H -3.019 -1.361 -0.757", "H -0.702 -1.825 -3.380", "H 2.068 -0.697 -0.542", "H 0.179 -2.759 -1.599", "H 0.123 -2.334 2.637", "H 0.663 -1.623 1.354", "H 2.392 1.369 -0.471", "H 3.228 -0.433 -1.553", "H 1.878 2.714 -1.078", "H 0.460 1.533 0.038"], "saddle 3": ["O 2.352 -0.725 2.091", "Si 1.058 -1.654 1.739", "O 1.325 -2.792 0.603", "O 0.730 -2.369 3.180", "O -0.183 -0.755 1.150", "Ga -0.549 -0.185 -1.447", "O -2.281 -0.431 -0.832", "O 0.444 -1.747 -1.620", "O -0.711 0.597 -3.163", "O 0.369 1.335 -0.684", "O 0.406 2.434 -1.642", "O 2.906 0.904 0.032", "O -3.293 1.284 0.974", "O -0.703 1.814 1.771", "H 2.640 -0.114 1.359", "H 1.035 -2.484 -0.311", "H 0.023 -3.031 3.207", "H -2.887 -0.461 -1.588", "H 1.096 -1.668 -2.334", "H -0.141 0.160 -3.813", "H -0.295 1.870 0.873", "H 0.051 1.988 -2.460", "H 1.976 1.062 -0.291", "H 3.347 0.425 -0.685", "H -3.723 2.001 0.485", "H -2.947 0.662 0.274", "H -0.379 0.129 1.558", "H -1.669 1.751 1.576"], "the products' complex": ["O -0.698 -0.730 4.268", "Si -0.554 -0.595 2.639", "O -1.946 -1.069 1.930", "O 0.722 -1.490 2.158", "O -0.270 0.996 2.354", "Ga -0.263 -0.841 -1.508", "O -0.088 -1.286 -3.303", "O -1.794 -1.482 -0.673", "O 1.120 -1.478 -0.442", "O -0.400 1.056 -1.460", "O 0.888 1.709 -1.621", "O 2.008 0.425 -3.898", "O 1.953 1.618 0.846", "O -1.723 2.233 0.532", "H -0.751 -1.618 4.651", "H -1.930 -1.230 0.939", "H 0.916 -1.500 1.172", "H 0.074 -2.235 -3.420", "H -2.605 -1.236 -1.142", "H 1.972 -1.083 -0.678", "H -2.645 1.938 0.485", "H 1.288 1.661 -0.706", "H 1.786 0.986 -3.126", "H 1.318 -0.276 -3.836", "H 2.576 0.877 0.899", "H 1.213 1.368 1.450", "H -0.898 1.477 1.738", "H -1.269 1.804 -0.248"], "saddle 4": ["O 2.229 -2.379 0.193", "Si 1.569 -1.377 1.314", "O 0.451 -2.151 2.240", "O 2.807 -1.006 2.344", "O 0.938 -0.084 0.585", "Ga 0.342 0.256 -1.304", "O -1.437 -0.209 -0.785", "O 1.567 -1.025 -1.945", "O -0.134 0.958 -3.072", "O 0.984 2.108 -0.886", "O 0.480 3.097 -1.826", "O -2.315 1.628 0.960", "O -1.921 -2.182 0.938", "O 0.198 2.151 1.418", "H 2.068 -2.028 -0.730", "H -0.446 -2.221 1.818", "H 2.575 -0.616 3.200", "H -2.046 -0.233 -1.539", "H 1.441 -1.205 -2.886", "H -1.074 0.853 -3.279", "H 0.507 2.362 0.395", "H 0.134 2.467 -2.534", "H -2.059 0.913 0.307", "H -2.769 1.169 1.683", "H -2.039 -3.000 0.432", "H -1.754 -1.471 0.253", "H 0.513 1.164 1.349", "H -0.810 2.060 1.359"]}, "run_times": ["search by a learned potential (OrbMol-v2) plus a model of solvation (28 atoms): 835 s on 32 vCPUs (Intel Xeon).", "convergence of saddles, with the descents to their ends, by B3LYP-D4 in C-PCM water, in PySCF, 10 runs (28 atoms): 295 to 2,156 s each on 16 vCPUs (AMD EPYC, Intel Xeon).", "relaxation of the lowest candidates by B3LYP-D4 in C-PCM water, in PySCF, 4 runs (28 atoms): 347 to 586 s each on 16 vCPUs (AMD EPYC, Intel Xeon).", "search by a learned potential (OrbMol-v2) plus a model of solvation, 5 runs (13 to 28 atoms): 121 to 1,834 s each on 16 vCPUs (AMD EPYC, Intel Xeon).", "vibrations by B3LYP-D4 in C-PCM water, in PySCF, 10 runs (28 atoms): 703 to 1,202 s each on 32 vCPUs (AMD EPYC, Intel Xeon).", "def2-TZVPD single points in PySCF, in four functionals in SMD water, and in ωB97M-V also in C-PCM and a vacuum, 12 runs (28 atoms): 718 to 1,006 s each on 8 vCPUs (AMD EPYC, Intel Xeon).", "relaxation of the lowest candidates by B3LYP-D4 in C-PCM water, in PySCF (15 atoms): 169 s on 8 vCPUs (AMD EPYC).", "vibrations by B3LYP-D4 in C-PCM water, in PySCF (15 atoms): 215 s on 16 vCPUs (AMD EPYC).", "relaxation of the lowest candidates by B3LYP-D4 in C-PCM water, in PySCF, 4 runs (4 to 13 atoms): 19 to 136 s each on 4 vCPUs (AMD EPYC).", "vibrations by B3LYP-D4 in C-PCM water, in PySCF, 4 runs (4 to 13 atoms): 13 to 184 s each on 4 vCPUs (AMD EPYC, Intel Xeon).", "search by a learned potential (OrbMol-v2) plus a model of solvation, 3 runs (4 to 10 atoms): 60 to 254 s each on 4 vCPUs (AMD EPYC).", "def2-TZVPD single points in PySCF, in four functionals in SMD water, and in ωB97M-V also in C-PCM and a vacuum, 5 runs (4 to 15 atoms): 22 to 310 s each on 4 vCPUs (AMD EPYC, Intel Xeon)."]}